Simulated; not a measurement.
{"formula": "Ba3ZnRuIrO9", "space_group": "P-3m1", "property": "lattice thermal conductivity", "of": {"temperature_K": 300}, "method": {"name": "harmonic phonons by finite displacements in r²SCAN", "program": "Our DFT code for the forces and phonopy 4.13 for the interpolation, with our own scripts for the force constants and sums", "known_error": "In our tests of r²SCAN, 11 of 136 crystals with a measured structure had an imaginary mode, and in 7 crystals whose lowest mode was at 20i to 73i cm⁻¹, VASP's lay within 9 cm⁻¹ of it."}, "notes": ["Its magnetic state has less symmetry than its space group, as has any distortion that comes with it, which can split modes, and where it makes two kinds of one named point, the softer is listed.", "The values leave out spin–orbit coupling.", "The remaining notes are on the crystal's structure and ground state.", "The ground state's band edges weren't searched for again with spin–orbit coupling, so its gap with that may be too wide. The ground state's two gaps alone don't show whether spin–orbit coupling has inverted the bands.", "The magnetic orders were compared without spin–orbit coupling, which is strong on Ru and Ir, and can change which is lowest.", "r²SCAN can choose the wrong magnetic order, or give one to a crystal that really has none."], "caution": "Some of these results are doubtful; see the notes after them.", "values": {"conductivity_W_per_m_K": null}, "structure": {"cell": {"a": 5.78, "c": 14.242}, "sites": [["Ba", "2c", 0, 0, 0.2488], ["Ba", "2d", "1/3", "2/3", 0.0877], ["Ba", "2d", "1/3", "2/3", 0.4108], ["Zn", "1a", 0, 0, 0], ["Zn", "1b", 0, 0, 0.5], ["Ru", "2d", "1/3", "2/3", 0.6533], ["Ir", "2d", "1/3", "2/3", 0.8443], ["O", "6i", 0.1716, 0.8284, 0.5835], ["O", "6i", 0.1706, 0.8294, 0.9171], ["O", "6i", 0.484, 0.516, 0.7496]], "relaxed_in": "r²SCAN", "starting_structure": "a calculated one from the Materials Project"}, "ground_state": {"method": "r²SCAN", "program": "our DFT code", "energy_above_hull_meV_per_atom": 5, "magnetic_order": "antiferromagnetic"}, "notes_on_the_results": {"notes": ["No conductivity was calculated, since the Boltzmann equation needs every phonon to be real.", "With so small a gap the electrons are smeared by 0.15 eV, as a metal's are, which can put some of them across it.", "There are imaginary modes at 4 of the 6 wavevectors that were calculated. The lowest calculated mode is 574i cm⁻¹ at M. It has 94% of its kinetic energy on O. O moves furthest. So the crystal, as calculated, would distort at 0 K.", "In a magnet with a gap, an imaginary mode of over half the spectrum's highest frequency may mean that the electrons' calculated state is itself unstable, or nearly so, to another order of charges or orbitals. Its size may then be far off, and it needn't show that the real crystal distorts.", "The remaining notes are on the crystal's structure and ground state.", "In its magnetic order, a distortion strains the crystal by up to 0.3% and shifts atoms by up to 0.02 Å, which is averaged out in the structure that is given.", "Without a U, the gap in r²SCAN of a compound with moments on an open d shell can be several times too narrow."]}, "run_times": {"this_property": ["Our DFT code, r²SCAN single point, 235 runs (spin-polarised): from 75 s (60 atoms, 64 k-points) to 15 min (120 atoms, 32 k-points) on 16 vCPUs, summing to 15 h.", "phonopy, phonon spectrum and thermal properties from given force constants (30 atoms): 6 s on 4 vCPUs (Intel Xeon).", "phonopy, phonon density of states from given force constants (30 atoms): 2 s on 4 vCPUs (Intel Xeon).", "Together these used 247 vCPU-hours."]}}